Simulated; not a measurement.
{"title": "The residual resistivity of PdAl (B20) with vacancies on sites of Pd, 6.2 for each 100 of all its sites, which is 12% of its Pd sites", "composition, at.%": {"Al": 53.3, "Pd": 46.7}, "the perfect crystal": "PdAl (B20), P2_13 (198)", "series": ["The residual resistivity of PdAl (B20) with vacancies on sites of Pd", "The residual resistivity of PdAl (B20) with defects, about 6 for each 100 of all the crystal's sites", "The residual resistivity of aluminides with vacancies on sites of the other element, about 6 for each 100 of all the crystal's sites"], "method": "The Kubo–Greenwood formula, summed by our own script on the levels and velocities of plane-wave PAW DFT in VASP 6.6.1, in r²SCAN, PBEsol and LDA, all on structures that PBEsol relaxed at 400 eV on 2×2×2 k-points. Each method has one self-consistent run on each cell, on 8 other inequivalent k-points, at 400 eV, with a Gaussian smearing of 0.1 eV and the PBE PAW datasets Al and Pd. These cells have no spin, since PBEsol, begun with parallel moments, had kept none over 0.15 μB by the end of its relaxation, though its iterations can lose weak ones. A periodic cell conducts perfectly by itself, so each one's conductivity, as a mean over directions, was summed with an added scattering rate η of 0.1 to 0.5 eV (a Lorentzian's half width), and fitted to 1/(ρ + aη) + cη. The result is the cells' mean ρ, and the extrapolation is our own. The atoms are at rest, so it leaves out phonons, as well as grain boundaries, surfaces, spin–orbit coupling and localisation beyond the cell.", "structures found by": "Three supercells of different shapes each had 96 Al and 96 Pd sites. In each, 12 random Pd atoms were taken out. Each cell was shaken and relaxed on the learned potential PET-MAD, and PBEsol then relaxed its atoms and its cell. The disorder is frozen in, and wasn't annealed. We didn't calculate whether the crystal would hold so much, or would hold it in this form, so a real film may instead have other defects, clusters or a second phase.", "our tests": "We compared about 680 of our results with about 3 defects for each 100 sites, in PBEsol, with the dilute limit by another method and program, which they needn't match exactly. In hosts with ample carriers, about 530 defects with no spin gave a median of 0.99 times that limit, with four fifths between 0.78 and 1.22 times, and all between 0.3 and 2.5. Another 70 weak scatterers, whose limit is under 5 µΩ·cm, gave 0.8 to 2.3 times, and 34 that were run with spin 0.2 to 1.9. In semimetals and other hosts with few carriers, 46 gave 0.1 to 3.3 times. That leaves out the cases that we call unresolved and ten whose guests lay in another place, and no larger amount was compared. The functionals share these errors, so their spread is no bound on them.", "lab check": "This method narrowly passed its lab check on crystals. r²SCAN (or PBEsol, for three with moments) was off by a factor of 1.32 on average, where our limit for passing is 1.35, against the measured residual resistivities of 21 crystals with 2 to 26% of vacancies or solutes. It gave 0.6 to 1.3 times the measured value, but 3.5 times for one nitride whose perfect crystal is unstable. It put in the right order all ten pairs that differ only in amount, and whose measured values differ by over 20%. None had interstitials or exchanged atoms, and none was of NiAl, TiN, Ru, Mo, Rh or Ir.", "results": {"r²SCAN": {"the residual resistivity, in µΩ·cm": 49.2, "the same from each cell alone, µΩ·cm": [44.5, 50.3, 53.0], "the same from η of 0.2 to 0.6 eV, µΩ·cm": 55.7, "the same for the perfect crystal, which should give zero, µΩ·cm": 2.8, "states at the Fermi level, per eV and atom": 0.28, "the perfect crystal's states there": 0.25}, "PBEsol": {"the residual resistivity, in µΩ·cm": 48.3, "the same from each cell alone, µΩ·cm": [43.6, 49.7, 51.7], "the same from η of 0.2 to 0.6 eV, µΩ·cm": 55.1, "the same for the perfect crystal, which should give zero, µΩ·cm": 3.3, "states at the Fermi level, per eV and atom": 0.29, "the perfect crystal's states there": 0.26}, "LDA": {"the residual resistivity, in µΩ·cm": 48.3, "the same from each cell alone, µΩ·cm": [43.5, 49.7, 51.8], "the same from η of 0.2 to 0.6 eV, µΩ·cm": 55.0, "the same for the perfect crystal, which should give zero, µΩ·cm": 3.3, "states at the Fermi level, per eV and atom": 0.29, "the perfect crystal's states there": 0.26}}, "the methods' range, as % of their mean": 2, "the resistivity over the number of defects for each 100 of all the sites, µΩ·cm": {"r²SCAN": 7.9, "PBEsol": 7.7, "LDA": 7.7}, "each element's rough share of the states at the Fermi level within the atoms' spheres, in r²SCAN, %": {"Al": 19, "Pd": 81}, "the relaxed cells, in PBEsol": {"density, g/cm³": 7.13, "the perfect crystal's density, g/cm³": 7.78, "swelling over the perfect crystal with as many sites, % by volume (unsure by 0.5 points or more)": -1.7, "the largest principal strain of any cell against the perfect crystal, at equal volumes, % (unsure by up to 2 points)": 0.2, "rms move of the atoms from their sites, Å": 0.05, "shortest and typical distance from an atom of the first element to the nearest of the second, Å": {"Pd–Pd": [2.9, 2.95], "Pd–Al": [2.48, 2.53], "Al–Al": [2.75, 2.94]}}, "the first cell": {"vectors, Å": [[0.016, -9.625, -9.617], [0.007, -9.627, 9.619], [-14.491, 0.017, 0.007]], "atoms, Å": [["Al", -5.57, -10.36, 4.06], ["Al", -6.49, -13.69, 1.67], ["Al", -8.1, -11.23, 0.78], ["Al", -8.91, -12.74, 3.12], ["Al", -5.6, -5.54, -0.77], ["Al", -6.5, -8.86, -3.12], ["Al", -7.97, -6.45, -3.98], ["Al", -8.92, -7.98, -1.54], ["Al", -5.58, -5.53, 4.03], ["Al", -6.53, -8.87, 1.64], ["Al", -8.01, -6.42, 0.72], ["Al", -8.91, -7.98, 3.16], ["Al", -5.61, -15.25, -0.72], ["Al", -6.48, -8.87, 6.47], ["Al", -7.98, -6.46, 5.58], ["Al", -8.83, -17.56, -1.6], ["Al", -5.62, -0.8, -0.7], ["Al", -6.53, -4.1, -3.11], ["Al", -7.99, -11.3, 5.59], ["Al", -8.81, -3.2, -1.64], ["Al", -5.55, -10.39, -5.62], ["Al", -6.48, -3.95, 1.59], ["Al", -7.99, -1.68, 0.71], ["Al", -8.88, -12.74, -6.45], ["Al", -5.58, -10.36, -0.73], ["Al", -6.48, -13.68, -3.14], ["Al", -7.97, -11.25, -4.06], ["Al", -8.92, -12.76, -1.62], ["Al", -5.57, -5.57, -5.54], ["Al", -6.48, -8.85, -8.06], ["Al", -7.92, -16.16, 0.71], ["Al", -8.89, -7.95, -6.44], ["Al", -0.73, -10.37, 4.05], ["Al", -1.61, -13.69, 1.65], ["Al", -3.15, -11.27, 0.73], ["Al", -4.06, -12.78, 3.16], ["Al", -0.77, -5.65, -0.73], ["Al", -1.62, -8.87, -3.11], ["Al", -3.13, -6.47, -4.06], ["Al", -4.02, -7.96, -1.61], ["Al", -0.76, -5.55, 4.08], ["Al", -1.67, -8.84, 1.57], ["Al", -3.1, -6.54, 0.69], ["Al", -4.07, -7.95, 3.14], ["Al", -0.7, -15.22, -0.86], ["Al", -1.61, -8.82, 6.49], ["Al", -3.15, -6.44, 5.57], ["Al", -4.04, -17.58, -1.64], ["Al", -0.75, -10.37, 8.86], ["Al", -1.65, -4.08, -3.16], ["Al", -3.14, -11.28, 5.57], ["Al", -4.1, -3.17, -1.63], ["Al", -0.73, -10.39, -5.54], ["Al", -1.67, -4.07, 1.64], ["Al", -3.23, -1.68, 0.79], ["Al", -4.16, -3.09, 3.06], ["Al", -0.7, -10.39, -0.88], ["Al", -1.62, -13.59, -3.15], ["Al", -3.17, -11.27, -4.06], ["Al", -4.07, -12.77, -1.65], ["Al", -0.69, -15.22, 3.98], ["Al", -1.62, -8.81, -7.94], ["Al", -3.15, -16.1, 0.75], ["Al", -4.06, -7.97, -6.47], ["Al", -10.42, -10.47, 4.02], ["Al", -11.28, -13.63, 1.66], ["Al", -12.76, -11.22, 0.74], ["Al", -13.64, -12.74, 3.17], ["Al", -10.38, -5.55, -0.75], ["Al", -11.39, -8.93, -3.09], ["Al", -12.82, -6.44, -4.07], ["Al", -13.7, -8.05, -1.66], ["Al", -10.41, -5.55, 4.08], ["Al", -11.27, -8.89, 1.63], ["Al", -12.83, -6.48, 0.77], ["Al", -13.75, -7.95, 3.16], ["Al", -10.39, -15.17, -0.74], ["Al", -11.32, -8.88, 6.47], ["Al", -12.89, -6.49, 5.61], ["Al", -13.8, -7.91, 7.91], ["Al", -10.4, -0.74, -0.74], ["Al", -11.33, -4.04, -3.19], ["Al", -12.73, -11.35, 5.48], ["Al", -13.72, -3.15, -1.65], ["Al", -10.41, -10.34, -5.53], ["Al", -11.33, -4.05, 1.68], ["Al", -12.83, -1.64, 0.75], ["Al", -13.73, -12.75, -6.43], ["Al", -10.44, -10.32, -0.77], ["Al", -11.32, -13.67, -3.13], ["Al", -12.85, -11.23, -3.93], ["Al", -13.74, -12.74, -1.69], ["Al", -10.38, -15.15, 4.07], ["Al", -11.34, -8.85, -7.95], ["Al", -12.87, -16.1, 0.79], ["Al", -13.78, -7.89, -6.53], ["Pd", -8.94, -13.72, 0.75], ["Pd", -7.98, -10.34, 3.11], ["Pd", -6.5, -12.74, 4.12], ["Pd", -5.54, -11.31, 1.7], ["Pd", -8.95, -8.88, -4.06], ["Pd", -6.56, -7.9, -0.69], ["Pd", -5.54, -6.49, -3.08], ["Pd", -7.96, -5.51, 3.11], ["Pd", -6.53, -7.92, 4.09], ["Pd", -5.54, -6.5, 1.66], ["Pd", -8.94, -8.91, 5.55], ["Pd", -7.93, -15.15, -1.67], ["Pd", -5.53, -16.14, -3.09], ["Pd", -8.94, -4.09, -4.08], ["Pd", -7.92, -10.32, 7.95], ["Pd", -5.54, -11.34, 6.54], ["Pd", -8.92, -4.06, 0.71], ["Pd", -7.91, -10.32, -6.53], ["Pd", -6.51, -12.73, -5.54], ["Pd", -8.94, -13.7, -4.08], ["Pd", -7.97, -10.33, -1.63], ["Pd", -6.53, -12.73, -0.68], ["Pd", -5.54, -11.3, -3.1], ["Pd", -8.93, -8.91, -8.89], ["Pd", -7.94, -15.14, 3.13], ["Pd", -6.51, -7.94, -5.51], ["Pd", -5.52, -16.14, 1.7], ["Pd", -4.1, -13.72, 0.71], ["Pd", -3.11, -10.33, 3.11], ["Pd", -1.67, -12.75, 4.09], ["Pd", -0.68, -11.29, 1.67], ["Pd", -4.1, -8.91, -4.07], ["Pd", -3.1, -5.55, -1.69], ["Pd", -0.69, -6.52, -3.1], ["Pd", -4.11, -8.91, 0.72], ["Pd", -3.13, -5.51, 3.1], ["Pd", -1.7, -7.91, 4.13], ["Pd", -0.72, -6.51, 1.69], ["Pd", -4.1, -8.9, 5.53], ["Pd", -3.08, -15.14, -1.7], ["Pd", -1.68, -17.53, -0.69], ["Pd", -4.13, -4.1, -4.07], ["Pd", -3.15, -10.34, 7.94], ["Pd", -1.7, -3.12, -0.71], ["Pd", -0.69, -11.33, 6.49], ["Pd", -4.14, -4.11, 0.69], ["Pd", -3.1, -10.34, -6.5], ["Pd", -1.71, -12.73, -5.51], ["Pd", -0.72, -1.7, 1.68], ["Pd", -4.1, -13.71, -4.11], ["Pd", -3.09, -10.33, -1.7], ["Pd", -1.65, -12.73, -0.73], ["Pd", -4.13, -8.94, -8.92], ["Pd", -3.07, -15.15, 3.1], ["Pd", -1.68, -7.93, -5.52], ["Pd", -13.76, -13.72, 0.7], ["Pd", -12.74, -10.33, 3.1], ["Pd", -13.78, -8.9, -4.09], ["Pd", -12.79, -5.54, -1.68], ["Pd", -11.34, -7.94, -0.68], ["Pd", -10.36, -6.52, -3.09], ["Pd", -13.8, -8.92, 0.68], ["Pd", -12.8, -5.51, 3.15], ["Pd", -11.35, -7.93, 4.1], ["Pd", -10.35, -6.51, 1.7], ["Pd", -13.77, -8.91, 5.53], ["Pd", -12.78, -15.14, -1.68], ["Pd", -11.36, -17.55, -0.7], ["Pd", -10.35, -16.13, -3.1], ["Pd", -13.74, -13.72, 5.51], ["Pd", -12.77, -10.34, 7.92], ["Pd", -11.34, -3.12, -0.69], ["Pd", -10.35, -11.33, 6.51], ["Pd", -13.78, -4.1, 0.72], ["Pd", -12.79, -10.31, -6.47], ["Pd", -11.36, -12.72, -5.5], ["Pd", -10.37, -11.29, -7.89], ["Pd", -13.77, -13.7, -4.07], ["Pd", -11.37, -12.69, -0.7], ["Pd", -10.37, -11.3, -3.11], ["Pd", -13.77, -18.51, 0.71], ["Pd", -12.75, -15.11, 3.11], ["Pd", -11.37, -7.92, -5.5], ["Pd", -10.35, -16.12, 1.71]]}, "run_times": ["relaxations with the learned potential PET-MAD, and not DFT, 4 runs (180 to 192 atoms): 33 to 50 s each on 4 vCPUs (AMD EPYC).", "PBEsol test for moments, in VASP, 4 runs (180 to 192 atoms): 723 to 1,438 s each on 32 vCPUs (AMD EPYC, Intel Xeon).", "PBEsol relaxation, in VASP, 4 runs (180 to 192 atoms): 763 to 1,088 s each on 32 vCPUs (AMD EPYC, Intel Xeon).", "r²SCAN single point with optical matrix elements, in VASP, 6 runs (180 to 192 atoms): 979 to 1,518 s each on 32 vCPUs (AMD EPYC, Intel Xeon).", "PBEsol single point with optical matrix elements, in VASP, 6 runs (180 to 192 atoms): 852 to 1,289 s each on 32 vCPUs (AMD EPYC, Intel Xeon).", "LDA single point with optical matrix elements, in VASP, 6 runs (180 to 192 atoms): 931 to 1,459 s each on 32 vCPUs (AMD EPYC, Intel Xeon)."]}